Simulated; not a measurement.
{"formula": "CaPtIn2", "space_group": "Cmcm", "property": "shifts of the vibrations at Γ with pressure", "method": {"name": "harmonic modes at Γ, from force constants by perturbation theory in r²SCAN, in cells with 2% less and more volume, with the shape and atoms relaxed", "program": "The DFT code, with our own scripts for the modes and their slopes", "known_error": "In our only test on a metal, Sb, the slope was nearly twice the measured one, while in 14 insulators without moments, half of 62 measured slopes, all under 10 cm⁻¹ per GPa, were met within 0.4."}, "notes": ["A Grüneisen parameter is −d ln ν/d ln V, and a slope is that times the frequency over the bulk modulus, both at zero pressure and 0 K.", "In our tests, two codes' Grüneisen parameters differed by up to 0.15 for lines above 170 cm⁻¹, and mostly by up to 0.4 for those from 90 to 150, and none under 90 was compared. For a line near 90 cm⁻¹ that pressure softens fast, they were −5.9 and −4.4.", "In our tests on 20 non-magnetic metals in r²SCAN, 1.5 times the k-points along each axis changed the highest line's Grüneisen parameter by 3% or less in 18, and by 10 and 14% in the other two.", "The k-points can move a metal's low modes far: in our tests a denser mesh raised one by half in one metal, and made a large imaginary one real in another.", "The values leave out spin–orbit coupling."], "caution": "Some of these results are doubtful; see the notes after them.", "structure": {"cell": {"a": 4.425, "b": 10.468, "c": 7.831}, "sites": [["Ca", "4c", 0, 0.0669, 0.25], ["Pt", "4c", 0, 0.783, 0.25], ["In", "8f", 0, 0.3554, 0.0521]], "relaxed_in": "r²SCAN", "starting_structure": "a calculated one from the Materials Project"}, "values": {"highest_mode_slope_cm-1_per_GPa": 5.5, "highest_mode_gruneisen_parameter": 2.11, "least_gruneisen_parameter_of_modes_from_50_cm-1": 1.3, "modes": [{"frequency_cm-1": 69, "symmetry": "B1g", "allowed_in": "Raman", "gruneisen_parameter": 1.4, "slope_cm-1_per_GPa": 1.2, "kinetic_energy_and_motion": "Pt 75%, In 25%"}, {"frequency_cm-1": 75, "symmetry": "Ag", "allowed_in": "Raman", "gruneisen_parameter": 1.4, "slope_cm-1_per_GPa": 1.4, "kinetic_energy_and_motion": "Pt 88%"}, {"frequency_cm-1": 76, "symmetry": "B1u", "allowed_in": "infrared", "gruneisen_parameter": 1.5, "slope_cm-1_per_GPa": 1.6, "kinetic_energy_and_motion": "In 88%"}, {"frequency_cm-1": 88, "symmetry": "B3g", "allowed_in": "Raman", "gruneisen_parameter": 1.5, "slope_cm-1_per_GPa": 1.8, "kinetic_energy_and_motion": "Pt 54%, In 42%"}, {"frequency_cm-1": 100, "symmetry": "Au", "allowed_in": "neither Raman nor infrared", "gruneisen_parameter": 2.0, "slope_cm-1_per_GPa": 2.6, "kinetic_energy_and_motion": "In 100%"}, {"frequency_cm-1": 104, "symmetry": "B2u", "allowed_in": "infrared", "gruneisen_parameter": 1.9, "slope_cm-1_per_GPa": 2.6, "kinetic_energy_and_motion": "Pt 55%, In 45%"}, {"frequency_cm-1": 104, "symmetry": "B3g", "allowed_in": "Raman", "gruneisen_parameter": 2.2, "slope_cm-1_per_GPa": 3.1, "kinetic_energy_and_motion": "In 81%"}, {"frequency_cm-1": 118, "symmetry": "Ag", "allowed_in": "Raman", "gruneisen_parameter": 2.2, "slope_cm-1_per_GPa": 3.5, "kinetic_energy_and_motion": "In 83%"}, {"frequency_cm-1": 120, "symmetry": "B1u", "allowed_in": "infrared", "gruneisen_parameter": 1.6, "slope_cm-1_per_GPa": 2.6, "kinetic_energy_and_motion": "Ca 48%, Pt 34%, In 18%"}, {"frequency_cm-1": 125, "symmetry": "B3u", "allowed_in": "infrared", "gruneisen_parameter": 2.2, "slope_cm-1_per_GPa": 3.6, "kinetic_energy_and_motion": "Pt 55%, In 25%, Ca 19%"}, {"frequency_cm-1": 125, "symmetry": "B2g", "allowed_in": "Raman", "gruneisen_parameter": 1.3, "slope_cm-1_per_GPa": 2.1, "kinetic_energy_and_motion": "In 100%"}, {"frequency_cm-1": 134, "symmetry": "B1g", "allowed_in": "Raman", "gruneisen_parameter": 1.9, "slope_cm-1_per_GPa": 3.4, "kinetic_energy_and_motion": "In 47%, Ca 39%"}, {"frequency_cm-1": 141, "symmetry": "B3g", "allowed_in": "Raman", "gruneisen_parameter": 2.0, "slope_cm-1_per_GPa": 3.7, "kinetic_energy_and_motion": "In 66%, Pt 33%"}, {"frequency_cm-1": 144, "symmetry": "B2u", "allowed_in": "infrared", "gruneisen_parameter": 1.7, "slope_cm-1_per_GPa": 3.3, "kinetic_energy_and_motion": "In 97%"}, {"frequency_cm-1": 150, "symmetry": "Ag", "allowed_in": "Raman", "gruneisen_parameter": 1.8, "slope_cm-1_per_GPa": 3.7, "kinetic_energy_and_motion": "In 95%"}, {"frequency_cm-1": 156, "symmetry": "B1u", "allowed_in": "infrared", "gruneisen_parameter": 1.8, "slope_cm-1_per_GPa": 3.8, "kinetic_energy_and_motion": "In 44%, Ca 36%, Pt 20%"}, {"frequency_cm-1": 157, "symmetry": "B3u", "allowed_in": "infrared", "gruneisen_parameter": 2.3, "slope_cm-1_per_GPa": 4.8, "kinetic_energy_and_motion": "Ca 72%, In 25%"}, {"frequency_cm-1": 161, "symmetry": "B3g", "allowed_in": "Raman", "gruneisen_parameter": 1.6, "slope_cm-1_per_GPa": 3.5, "kinetic_energy_and_motion": "Ca 86%"}, {"frequency_cm-1": 162, "symmetry": "B1g", "allowed_in": "Raman", "gruneisen_parameter": 2.1, "slope_cm-1_per_GPa": 4.5, "kinetic_energy_and_motion": "Ca 60%, In 27%"}, {"frequency_cm-1": 185, "symmetry": "B2u", "allowed_in": "infrared", "gruneisen_parameter": 2.15, "slope_cm-1_per_GPa": 5.3, "kinetic_energy_and_motion": "Ca 88%"}, {"frequency_cm-1": 195, "symmetry": "Ag", "allowed_in": "Raman", "gruneisen_parameter": 2.11, "slope_cm-1_per_GPa": 5.5, "kinetic_energy_and_motion": "Ca 80%, In 16%"}], "bulk_modulus_GPa": 75, "percent_change_of_axes_for_1_percent_of_volume": {"a": 0.23, "b": 0.42, "c": 0.35}}, "ground_state": {"method": "r²SCAN", "program": "dft", "energy_above_hull_meV_per_atom": 0, "magnetic_order": "none"}, "notes_on_the_results": {"notes": ["If it's really a metal, free electrons largely hide the infrared lines.", "A separate calculation of its harmonic spectrum, by frozen waves, found no imaginary mode at its own wavevectors."]}, "run_times": {"this_property": ["r²SCAN relaxation in a fixed cell, 6 runs (8 atoms, 540 k-points): from 13 s (2 steps) to 24 s (5 steps) on 16 vCPUs (AMD EPYC), summing to 1.8 min.", "r²SCAN DFPT Γ-point phonons with their ground state, 3 runs (8 atoms, 540 k-points): 9.2 to 11 min each on 16 vCPUs (AMD EPYC), summing to 29 min.", "Together these used 8.3 vCPU-hours."]}}